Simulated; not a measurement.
{"formula": "Li2Cr2PaO7", "space_group": "Cm", "property": "Bader charges", "method": {"name": "r²SCAN+U (U = 1 eV on Cr), with Bader's analysis of the density", "program": "our DFT code", "known_error": "In our tests on over 100 crystals, our DFT code's and VASP's mean charges of an element differed by 0.01 e in the median, and by about 0.3 e at most, in perchlorates, where our DFT code's match a calculation with all the electrons."}, "notes": ["Sites are numbered by element in the order of the structure's list, and are given only where an element's atoms differ by 0.05 e or more.", "A Bader charge is not an oxidation state: in a salt it's usually smaller, and in an alloy it also counts how the atoms share the space.", "Our own script averages the atoms' charges, and gives any maximum of the density on a bond between two like atoms of a non-metal or metalloid to those atoms.", "The values leave out spin–orbit coupling.", "The remaining notes are on the crystal's structure and ground state.", "Few compounds of Pa have been made, so a missing competing phase is likelier than usual.", "In our tests on oxides, the gap in r²SCAN with a U missed measured ones by 0.5 eV on average, and was about as often too wide as too narrow.", "r²SCAN+U can choose the wrong magnetic order, or give one to a crystal that really has none.", "With a U, an order of the d orbitals can distort a crystal far more than it really does."], "caution": "The crystal's structure or ground state is in some doubt; see the notes after the results.", "values": {"mean_charges_e": {"Li": 0.9, "Cr": 1.96, "Pa": 2.96, "O": -1.24}, "charges_of_unlike_sites_e": {"Cr1": 1.91, "Cr2": 2.01, "O1": -1.3, "O2": -1.21, "O3": -1.31, "O4": -1.22, "O5": -1.2, "O6": -1.12, "O7": -1.32}, "mean_basin_volumes_Å3": {"Li": 3.0, "Cr": 7.2, "Pa": 16.1, "O": 13.5}}, "structure": {"cell": {"a": 9.89, "b": 3.803, "c": 6.998, "beta": 95.23}, "sites": [["Li", "2a", 0, 0, 0], ["Li", "2a", 0.0465, 0, 0.4979], ["Cr", "2a", 0.3332, 0, 0.7001], ["Cr", "2a", 0.6367, 0, 0.8251], ["Pa", "2a", 0.318, 0, 0.1931], ["O", "2a", 0.1602, 0, 0.8436], ["O", "2a", 0.2359, 0, 0.4451], ["O", "2a", 0.4441, 0, 0.9497], ["O", "2a", 0.511, 0, 0.6094], ["O", "2a", 0.6952, 0, 0.0922], ["O", "2a", 0.8003, 0, 0.7253], ["O", "2a", 0.9365, 0, 0.255]], "relaxed_in": "r²SCAN+U (U = 1 eV on Cr)", "starting_structure": "a calculated one from the Alexandria database"}, "ground_state": {"method": "r²SCAN+U", "program": "our DFT code", "energy_above_hull_meV_per_atom": 122, "magnetic_order": "ferromagnetic", "kind_of_order_is_decided_in_this_method": false}, "notes_on_the_results": {"notes": ["The remaining notes are on the crystal's structure and ground state.", "The crystal's relaxation moved far from the starting structure.", "The crystal's relaxation began in space group Imm2 with 12 atoms in the primitive cell, and didn't keep that symmetry.", "The magnetic order is undecided, since no other order was obtained on this structure."]}, "run_times": {"this_property": ["Our DFT code, r²SCAN+U single point with Bader charges (12 atoms, 324 k-points, spin-polarised): 91 s on 16 vCPUs (Intel Xeon)."]}}